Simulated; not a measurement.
{"formula": "Sc5Te", "space_group": "Cm", "property": "relaxed structure and formation energy", "method": {"name": "r²SCAN", "program": "dft", "known_error": "On alloys and other crystals with few anions or none in our tests, it missed measured formation enthalpies by 0.05 eV per atom and volumes by 1.5% on average. Its competing phases and elements may have used any of our builds. Put on one zero, their energies agreed within 0.13 meV per atom in nine of ten, but about one magnetic run in fifty ended in another state."}, "notes": ["A learned potential took the relaxation's first steps, and DFT finished it. No distortion of lower symmetry was looked for, except any that an order of spins or orbitals brings, so the crystal may be unstable against one.", "The values with spin–orbit coupling rest on a further run, with no atom moved and the spins started along c. All the others leave it out.", "The hull is built from a list of measured and predicted phases of these elements, in the same method. Most of those were relaxed by a learned potential and then loosely by DFT, which in a few left the potential's cell as it was.", "In our tests the cohesive energies of 22 transition metals missed by 0.4 eV per atom on average, and a compound carries its elements' errors in proportion.", "The states at the Fermi level are averaged over about 0.1 eV.", "A label such as Sc1 counts that element's sites, in the structure's order.", "The formation energy is relative to hcp Sc (ferromagnetic in r²SCAN, unlike the real metal; the moments lower that metal by about 40 meV per Sc atom) and trigonal Te.", "Our list of phases has no other structure of this formula, so none was compared."], "caution": "Some of these results are doubtful; see the notes after them.", "values": {"formation_energy_eV_per_atom": -0.342, "energy_above_hull_meV_per_atom": 123, "cohesive_energy_eV_per_atom": 4.08, "band_gap_eV": 0.0, "states_at_fermi_level_per_eV_per_atom": 0.71, "unenhanced_sommerfeld_coefficient_mJ_per_K2_per_mol_of_atoms": 1.67, "density_g_per_cm3": 4.05, "volume_Å3_per_atom": 24.1, "magnetic_order": "ferrimagnetic", "kind_of_order_is_decided_in_this_method": false, "net_moment_μB_per_formula_unit": 0.02, "formation_energy_with_spin_orbit_eV_per_atom": -0.339, "band_gap_with_spin_orbit_eV": 0.0, "states_at_fermi_level_with_spin_orbit_per_eV_per_atom": 0.71, "dimensions_of_bonding": 3, "is_polar": true, "nearest_neighbours_Å": {"Sc–Te": 3.04, "Sc–Sc": 3.07}, "neighbours": {"Sc1": "3 Te (2 at 3.04 and 1 at 3.36 Å) and 9 Sc at 3.07 to 3.59 Å", "Sc2": "10 Sc at 3.14 to 3.59 Å and 2 Te at 3.30 Å", "Sc3": "2 Te at 3.11 Å and 10 Sc at 3.17 to 3.59 Å", "Sc4": "2 Te at 3.09 Å and 10 Sc at 3.15 to 3.59 Å", "Sc5": "11 Sc at 3.07 to 3.59 Å and 1 Te at 3.23 Å", "Te": "10 Sc at 3.04 to 3.36 Å"}, "lowest_mixture_of_other_formulas": [{"formula": "Sc8Te3", "space_group": "C2/m", "share_of_atoms": 0.611, "formation_energy_eV_per_atom": -0.761, "structure_is_from": "the Materials Project"}, {"formula": "Sc", "share_of_atoms": 0.389}], "energy_above_that_mixture_meV_per_atom": 123}, "structure": {"cell": {"a": 11.429, "b": 3.588, "c": 7.335, "beta": 105.96}, "sites": [["Sc", "2a", 0, 0, 0], ["Sc", "2a", 0.0174, 0, 0.5806], ["Sc", "2a", 0.3132, 0, 0.6755], ["Sc", "2a", 0.3511, 0, 0.2421], ["Sc", "2a", 0.6368, 0, 0.3294], ["Te", "2a", 0.6964, 0, 0.9239]], "relaxed_in": "r²SCAN", "before_relaxation": {"source": "a calculated one from the Alexandria database", "space_group": "Cm", "cell": {"a": 11.379, "b": 3.565, "c": 7.359, "beta": 105.54}, "sites": [["Sc", "2a", 0, 0, 0], ["Sc", "2a", 0.0209, 0, 0.587], ["Sc", "2a", 0.3139, 0, 0.6766], ["Sc", "2a", 0.3558, 0, 0.2492], ["Sc", "2a", 0.6387, 0, 0.3315], ["Te", "2a", 0.7003, 0, 0.9304]]}}, "notes_on_the_results": {"notes": ["Another order lies about as low in the rougher runs, and the net moment is small, so the kind of order isn't decided.", "Through its 3 Te, Sc1 shares edges with 3 Sc, and corners with 21 Sc (Sc–Te–Sc 59 to 155°). Through their 2 Te, Sc2 to Sc4 each share edges with 3 Sc, and corners with 12 Sc (Sc–Te–Sc 60 to 177°). Through its 1 Te, Sc5 shares corners with 9 Sc (Sc–Te–Sc 59 to 141°).", "DFT often gives a metal weak moments that the real one lacks, so this one's may not be real."]}, "run_times": {"relaxation_and_ground_state": ["The learned potential PET-MAD, first guess at the structure, which DFT may not use (6 atoms): 11 s on 4 vCPUs (AMD EPYC).", "r²SCAN single point, 2 runs (6 atoms): 20 s (384 k-points, light settings) and 33 s (60 k-points, spin-polarised) on 4 vCPUs (AMD EPYC).", "r²SCAN single point, 16 runs: from 12 s (6 atoms, 768 k-points) to 2.7 min (12 atoms, 192 k-points, spin-polarised, light settings) on 16 vCPUs (AMD EPYC), summing to 16 min.", "r²SCAN relaxation, 3 runs (6 steps): from 15 s (6 atoms, 288 k-points) to 2.5 min (12 atoms, 384 k-points, spin-polarised) on 16 vCPUs (AMD EPYC), summing to 3.5 min.", "r²SCAN single point with band energies (6 atoms, 768 k-points, bands at 448 k-points, spin-polarised): 72 s on 16 vCPUs (AMD EPYC).", "r²SCAN single point with density of states (6 atoms, 150 k-points, 1,200-point k-mesh for the density of states, spin-polarised): 32 s on 16 vCPUs (AMD EPYC).", "r²SCAN+SOC single point with density of states (6 atoms, 150 k-points, 1,200-point k-mesh for the density of states): 1.8 min on 16 vCPUs (AMD EPYC).", "Together these used 6.3 vCPU-hours."]}}